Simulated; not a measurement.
{"formula": "Y2Ge3", "space_group": "Immm", "property": "Raman spectrum", "method": {"name": "harmonic modes at Γ, from force constants by perturbation theory in r²SCAN", "program": "The DFT code, with our own scripts for the modes and their symmetries", "known_error": "In our tests on 8 metals, half of 23 measured Raman lines were met within 2.1%, but three were 13 to 15% off."}, "notes": ["Only a few kinds of bond are examined in naming a mode's motion, so it may also stretch others.", "The lines' areas aren't calculated.", "The k-points can move a metal's low modes far: in our tests a denser mesh raised one by half in one metal, and made a large imaginary one real in another.", "Wavevectors q are in the reciprocal axes of the conventional cell."], "caution": "Some of these results are doubtful; see the notes after them.", "values": {"lines_allowed_by_symmetry": 6, "strongest_line_cm-1": null, "strongest_line_percent_of_area": null, "strongest_line_efficiency_1e-9_per_cm_per_sr": null, "total_efficiency_1e-9_per_cm_per_sr": null, "lines": [{"frequency_cm-1": 114, "symmetry": "B3g", "kinetic_energy_and_motion": "Y 51%, Ge 49%"}, {"frequency_cm-1": 129, "symmetry": "B1g", "kinetic_energy_and_motion": "Ge 100%; stretches Ge–Ge"}, {"frequency_cm-1": 140, "symmetry": "B2g", "kinetic_energy_and_motion": "Y 100%"}, {"frequency_cm-1": 144, "symmetry": "Ag", "kinetic_energy_and_motion": "Y 81%, Ge 19%"}, {"frequency_cm-1": 181, "symmetry": "B3g", "kinetic_energy_and_motion": "Ge 51%, Y 49%"}, {"frequency_cm-1": 236, "symmetry": "Ag", "kinetic_energy_and_motion": "Ge 81%, Y 19%; stretches Ge–Ge"}], "optical_modes_by_where_symmetry_allows_them": {"Raman": "2Ag + B1g + B2g + 2B3g", "infrared": "2B1u + 2B2u + 2B3u"}}, "structure": {"cell": {"a": 4.062, "b": 6.418, "c": 8.362}, "sites": [["Y", "4i", 0, 0, 0.2732], ["Ge", "2b", 0, 0.5, 0.5], ["Ge", "4g", 0, 0.3022, 0]], "relaxed_in": "r²SCAN", "starting_structure": "a calculated one from the Alexandria database"}, "ground_state": {"method": "r²SCAN", "program": "dft", "energy_above_hull_meV_per_atom": 25, "magnetic_order": "none"}, "notes_on_the_results": {"notes": ["In r²SCAN the crystal has no gap, so any laser would be in resonance.", "Its harmonic spectrum, by frozen waves, has a mode of 37i cm⁻¹ at q = (1/2, 1/2, 0), so the crystal may distort at 0 K, and all of this is for the undistorted structure.", "The remaining notes are on the crystal's structure and ground state.", "The crystal lies 25 meV per atom above another structure of this formula, one from our own calculations in space group Fmmm."]}, "run_times": {"this_property": ["r²SCAN DFPT Γ-point phonons with their ground state (5 atoms, 768 k-points): 2.8 min on 16 vCPUs (AMD EPYC)."]}}